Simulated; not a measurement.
{"property": "core-level binding energies and their shifts (XPS)", "surface": "α-cristobalite SiO₂(101) with 4.9 single silanols per nm²", "species": "BuPO3H2 (butylphosphonic acid), adsorbed whole. No atom of it is within bonding distance of the surface. It donates 2 hydrogen bonds and accepts 2 hydrogen bonds.", "structure_from": "r²SCAN+rVV10 in our DFT code relaxed it, after a search with a learned potential. It's the lowest structure found in which the adsorbate stays whole, and its reactions, which may lead lower, weren't searched for. In that functional it lies at -1.40 eV from the clean slab and the free adsorbate.", "series": ["Core levels after adsorption of butyl compounds, BuX, on α-cristobalite SiO₂(101) with 4.9 single silanols per nm², changing the head group X", "Core levels after adsorption of BuPO3H2 on hydroxylated crystalline oxides, changing the oxide", "Core levels after adsorption of BuPO3H2 on the metals, nitrides and oxides that meet in selective deposition, changing the surface"], "slab": "The slab was cut from the bulk crystal, with two sheets of tetrahedra. Its lowest layers are held at the bulk's places, and their cut bonds are capped with H. Its top was annealed with the learned potential PET-MAD-S 1.6, and r²SCAN+rVV10 then chose among several forms. Here its cell has 67 O, 32 Si, 27 H, 4 C and P in all, on 1.63 nm², which makes 0.61 of the added species per nm².", "definition": "A binding energy is the energy that takes one electron out of that atom's core shell, with the other electrons relaxed and the nuclei held, as in the main line of an X-ray photoelectron spectrum (XPS). It counts from the clean face's vacuum level, with the substrate's own lines held where they are on the clean face, as spectra are aligned in practice. A measured spectrum counts from the sample's Fermi level, and so lies several eV lower, so it's the distances between the lines here, the substrate's included, that compare with one. A shift is this line less the other, so that a positive one is a higher binding energy. Its initial-state part is the change in the depth of the shell's Kohn–Sham level without a hole, and its final-state part is the rest, which is negative where the hole is better screened. Satellites, multiplets and vibrations are left out.", "method": "Plane-wave PAW DFT in VASP 6.6.1, in r²SCAN, HSE06 and PBEsol, all on that one structure, with a cutoff of 450 eV, real-space projectors, Gaussian smearing of 0.05 eV, the Γ point, and the Coulomb kernel cut off across the vacuum. The PAW files are O, Si_GW, H, C and P_GW. Each energy is the difference of two self-consistent total energies, with and without the hole (ΔSCF). The hole is spherical and has no spin, and the rest of the core is frozen. The runs have no spin. The electron leaves the slab. Our own classical correction turns the thin slab, with a hole in every cell, into a thick solid with one hole. It treats the hole as a charge in a layered dielectric (after Komsa and Pasquarello, Phys. Rev. Lett. 110, 095505, 2013), whose permittivity is the slab's own answer to a field in r²SCAN. With a hole the bands' fillings are held, with few or no empty bands, so VASP's warnings of too few bands and of their order are expected. The energy is minimised until a step gains under 3 meV, or for at most 16 steps (twice, if those still gain over 30), in PBEsol from the ground state's orbitals, and then in each other functional from the last one's. That aims at the state which grows out of the ground state, though where the hole pulls an empty level down, electrons can drift into it. Charges are Bader's, from critic2, and count the hole's own. They're only a rough guide to a shift, since a hole makes its atom's basin swell, and the border between two atoms of one element moves easily. So a species' gain of Bader electrons overstates what the hole draws from the slab, most of all where its atom is bonded to the surface. A bond here is a distance within about 0.4 Å of the sum of two covalent radii.", "scale": "The calculation gives only differences, so each functional is made to match one measured line of each element, which no shift depends on: P 2p3/2 at 137.04 eV in PH3 gas (our estimate from the 136.87 eV of Perry et al., 1974, on a later calibration); O 1s at 539.9 eV in H2O gas (as given by Ozaki et al., 2016); C 1s at 290.84 eV in CH4 gas (as given by Wang and Chong, 2025); Si 2p3/2 at 107.1 eV in SiH4 gas (our estimate from the 107.3 eV that Ozaki et al., 2016 give for Si 2p, which we take for the doublet's centre).", "known_errors": "Our lab check was on OH, water and small molecules on oxides, half of them on TiO₂. r²SCAN missed 14 measured shifts between two lines of one element in one sample by 0.30 eV on average, or 11% of their mean size (HSE06 by 0.31 eV and PBEsol by 0.29 eV), and by 1.1 at most, and had the right sign in 14 of the 14 of 0.2 eV or more. It missed 4 distances between lines of unlike elements by 0.34 eV on average, or 0.16% (HSE06 by 0.26 eV and PBEsol by 0.53 eV), and by 0.5 at most. That met our own marks. It had no case like this one, with such a species on this sort of substrate, so these values' errors may be larger. On the molecules by which we chose the PAW files, r²SCAN's shifts differed on average from those of all-electron PySCF, whose whole core relaxes, by 0.25 eV for P (7%; 6 molecules; 0.10 eV in the final-state part alone), 0.03 eV for O (2%; 8 molecules; 0.05 eV in the final-state part alone), 0.05 eV for C (1%; 10 molecules; 0.03 eV in the final-state part alone) and 0.18 eV for Si (7%; 6 molecules; 0.11 eV in the final-state part alone). In tests on a few insulators and semiconductors, a line moved by 0.03 eV on average and 0.16 at most with the holes twice as far apart, at the same coverage (21 holes, in PBEsol); by 0.03 eV on average and 0.10 at most with a thicker slab (9 holes, in PBEsol); by 0.01 eV on average and 0.08 at most with a finer k-mesh (15 holes, in PBEsol); by 0.03 eV on average and 0.13 at most with a cutoff of 600 eV and exact projectors (9 holes, in r²SCAN). Between our thin slabs of one compound, the distance of the substrate's own lines from each other varies by up to about 0.4 eV (0.7 in SrTiO₃). No shift of a surface species from a free molecule was checked against measurements, and such a one also has the error of the face's vacuum level. The lines are for this coverage, and include the field of the species in the other cells. In three PBEsol tests outside metals, a quarter of the coverage moved a line by 0.14 to 0.37 eV, or 14 to 27% of the species' change to the vacuum level. A line also depends on its structure: bonds 0.02 Å shorter moved one molecule's Hf 4f by 0.22 eV.", "substrate": {"about": "Its own lines are of a hole on one atom near the clean slab's middle, which is only 4 Å under its outermost atoms, moved by their initial-state shifts to the mean of that element's atoms there.", "binding_energy_eV": {"Si 2p3/2": {"r²SCAN": 108.64, "HSE06": 108.69, "PBEsol": 108.4}, "O 1s": {"r²SCAN": 537.97, "HSE06": 537.95, "PBEsol": 537.94}}, "electronic_permittivity_in_the_slab's_middle_in_r²SCAN": 2.2, "change_of_the_vacuum_level_from_the_clean_face's_in_r²SCAN_eV": -0.32}, "lines": [{"line": "P 2p3/2", "atom": "P1", "which_is": "P in BuPO3H2 (which has no bond to the surface), bonded to 3 O and C", "atoms_like_it_with_itself": 1, "bond_lengths_ang": {"O": [1.49, 1.57, 1.58], "C": [1.79]}, "height_over_the_clean_face's_outermost_heavy_atom_ang": 1.8, "binding_energy_eV": {"r²SCAN": 139.24, "HSE06": 139.35, "PBEsol": 138.96}, "shifts": [{"from": "free BuPO3H2's P bonded to 3 O and C", "eV": {"r²SCAN": -0.01, "HSE06": -0.01, "PBEsol": -0.07}, "initial-state_part_in_r²SCAN_eV": 0.78, "final-state_part_in_r²SCAN_eV": -0.79}], "in_r²SCAN": {"bader_charge_without_and_with_the_hole_e": [3.48, 2.78], "species'_gain_of_bader_electrons_with_the_hole": 0.1, "correction_for_the_hole's_images_already_included_eV": 2.28}}, {"line": "O 1s", "atom": "O2", "which_is": "O in BuPO3H2 (which has no bond to the surface), bonded to P", "atoms_like_it_with_itself": 1, "bond_lengths_ang": {"P": [1.49]}, "hydrogen_bonds": ["accepted from O, 1.60 Å from the H", "accepted from O, 1.78 Å from the H"], "height_over_the_clean_face's_outermost_heavy_atom_ang": 1.1, "binding_energy_eV": {"r²SCAN": 536.91, "HSE06": 536.88, "PBEsol": 536.97}, "shifts": [{"from": "the substrate's own line", "eV": {"r²SCAN": -1.06, "HSE06": -1.07, "PBEsol": -0.97}, "initial-state_part_in_r²SCAN_eV": -0.87, "final-state_part_in_r²SCAN_eV": -0.19}, {"from": "free BuPO3H2's O bonded to P", "eV": {"r²SCAN": 0.2, "HSE06": 0.18, "PBEsol": 0.15}, "initial-state_part_in_r²SCAN_eV": 1.08, "final-state_part_in_r²SCAN_eV": -0.88}], "in_r²SCAN": {"bader_charge_without_and_with_the_hole_e": [-1.49, -0.84], "species'_gain_of_bader_electrons_with_the_hole": 0.11, "correction_for_the_hole's_images_already_included_eV": 2.24}}, {"line": "C 1s", "atom": "C3", "which_is": "C in BuPO3H2 (which has no bond to the surface), bonded to 2 H, C and P", "atoms_like_it_with_itself": 1, "bond_lengths_ang": {"H": [1.09, 1.09], "C": [1.53], "P": [1.79]}, "height_over_the_clean_face's_outermost_heavy_atom_ang": 3.5, "binding_energy_eV": {"r²SCAN": 290.75, "HSE06": 290.82, "PBEsol": 290.78}, "shifts": [{"from": "free BuPO3H2's C bonded to 2 H, C and P", "eV": {"r²SCAN": -0.1, "HSE06": -0.09, "PBEsol": -0.13}, "initial-state_part_in_r²SCAN_eV": 0.44, "final-state_part_in_r²SCAN_eV": -0.54}], "in_r²SCAN": {"bader_charge_without_and_with_the_hole_e": [-0.61, -1.41], "species'_gain_of_bader_electrons_with_the_hole": 0.07, "correction_for_the_hole's_images_already_included_eV": 2.4}}, {"line": "O 1s", "atom": "O4", "which_is": "O in BuPO3H2 (which has no bond to the surface), bonded to H and P", "atoms_like_it_with_itself": 2, "bond_lengths_ang": {"H": [0.99], "P": [1.57]}, "hydrogen_bonds": ["donated to O, 1.65 Å from the H"], "height_over_the_clean_face's_outermost_heavy_atom_ang": 1.7, "binding_energy_eV": {"r²SCAN": 538.67, "HSE06": 538.67, "PBEsol": 538.6}, "shifts": [{"from": "the substrate's own line", "eV": {"r²SCAN": 0.7, "HSE06": 0.72, "PBEsol": 0.65}, "initial-state_part_in_r²SCAN_eV": 0.37, "final-state_part_in_r²SCAN_eV": 0.33}, {"from": "free BuPO3H2's O bonded to H and P", "eV": {"r²SCAN": -0.81, "HSE06": -0.79, "PBEsol": -0.85}, "initial-state_part_in_r²SCAN_eV": 0.14, "final-state_part_in_r²SCAN_eV": -0.95}], "in_r²SCAN": {"bader_charge_without_and_with_the_hole_e": [-1.47, -0.85], "species'_gain_of_bader_electrons_with_the_hole": 0.1, "range_of_the_like_atoms'_initial-state_shifts_from_this_one_eV": [0.0, 0.21], "correction_for_the_hole's_images_already_included_eV": 2.25}}, {"line": "C 1s", "atom": "C5", "which_is": "C in BuPO3H2 (which has no bond to the surface), bonded to 2 H and 2 C", "atoms_like_it_with_itself": 1, "bond_lengths_ang": {"H": [1.09, 1.1], "C": [1.52, 1.53]}, "height_over_the_clean_face's_outermost_heavy_atom_ang": 3.3, "binding_energy_eV": {"r²SCAN": 290.34, "HSE06": 290.38, "PBEsol": 290.36}, "shifts": [{"from": "free BuPO3H2's C bonded to 2 H and 2 C (the one at 290.71 eV in r²SCAN, 1.52 and 1.52 Å from its heavy neighbours)", "eV": {"r²SCAN": -0.37, "HSE06": -0.36, "PBEsol": -0.41}, "initial-state_part_in_r²SCAN_eV": 0.14, "final-state_part_in_r²SCAN_eV": -0.51}], "in_r²SCAN": {"bader_charge_without_and_with_the_hole_e": [0.03, -1.1], "species'_gain_of_bader_electrons_with_the_hole": 0.04, "correction_for_the_hole's_images_already_included_eV": 2.41}}, {"line": "C 1s", "atom": "C6", "which_is": "C in BuPO3H2 (which has no bond to the surface), bonded to 2 H and 2 C", "atoms_like_it_with_itself": 1, "bond_lengths_ang": {"H": [1.09, 1.09], "C": [1.53, 1.53]}, "height_over_the_clean_face's_outermost_heavy_atom_ang": 3.9, "binding_energy_eV": {"r²SCAN": 290.67, "HSE06": 290.72, "PBEsol": 290.68}, "shifts": [{"from": "free BuPO3H2's C bonded to 2 H and 2 C (the one at 290.77 eV in r²SCAN, 1.52 and 1.53 Å from its heavy neighbours)", "eV": {"r²SCAN": -0.1, "HSE06": -0.1, "PBEsol": -0.14}, "initial-state_part_in_r²SCAN_eV": 0.37, "final-state_part_in_r²SCAN_eV": -0.47}], "in_r²SCAN": {"bader_charge_without_and_with_the_hole_e": [0.05, -1.08], "species'_gain_of_bader_electrons_with_the_hole": 0.05, "correction_for_the_hole's_images_already_included_eV": 2.44}}, {"line": "C 1s", "atom": "C7", "which_is": "C in BuPO3H2 (which has no bond to the surface), bonded to 3 H and C", "atoms_like_it_with_itself": 1, "bond_lengths_ang": {"H": [1.09, 1.09, 1.09], "C": [1.52]}, "height_over_the_clean_face's_outermost_heavy_atom_ang": 3.8, "binding_energy_eV": {"r²SCAN": 290.35, "HSE06": 290.37, "PBEsol": 290.34}, "shifts": [{"from": "free BuPO3H2's C bonded to 3 H and C", "eV": {"r²SCAN": -0.28, "HSE06": -0.27, "PBEsol": -0.31}, "initial-state_part_in_r²SCAN_eV": 0.17, "final-state_part_in_r²SCAN_eV": -0.45}], "in_r²SCAN": {"bader_charge_without_and_with_the_hole_e": [-0.04, -1.12], "species'_gain_of_bader_electrons_with_the_hole": 0.03, "correction_for_the_hole's_images_already_included_eV": 2.45}}], "agreement_of_the_functionals": {"shifts_whose_sign_they_agree_on": 6, "shifts_whose_sign_they_disagree_on": 0, "other_shifts_within_0.1_eV_of_zero_in_one_or_more": 3, "their_mean_span": "0.05 eV, or 14% of the shifts' mean size"}, "clean_face's_top_atoms'_binding_energies_in_r²SCAN_eV": ["O bonded to H and Si, 0.3 Å deep: 538.52", "O bonded to 2 Si, 1.3 Å deep: 538.13", "O bonded to 2 Si, 1.9 Å deep: 538.04", "O bonded to 2 Si, 2.9 Å deep: 537.98"], "structure": {"about": "In Å, with z along the outward normal. The atoms with lines are numbered, and the rest of the species and the slab's nearest atoms follow.", "cell_ang": [[12.857, 0.0, 0.0], [-2.052, 12.692, 0.0], [0.0, 0.0, 24.0]], "atoms": ["P1 0.00 0.00 0.00", "O2 0.48 1.25 -0.67", "C3 -0.33 0.19 1.74", "O4 1.02 -1.18 -0.12", "C5 -1.77 2.32 1.49", "C6 -1.64 0.92 2.08", "C7 -3.02 3.03 1.99", "O -1.39 -0.52 -0.55", "H -3.92 2.47 1.71", "H -3.02 3.13 3.07", "H -3.11 4.03 1.56", "H -0.88 2.90 1.75", "H -1.79 2.26 0.40", "H -1.72 0.97 3.17", "H -2.48 0.31 1.74", "H 0.53 0.73 2.15", "H -0.33 -0.81 2.18", "H 1.73 -1.04 -0.81", "H -1.37 -1.03 -1.39", "H -0.55 2.10 -1.54", "O 2.81 -0.89 -2.05", "H 1.85 2.17 -1.34", "O -1.53 -1.93 -3.07", "H 3.73 -0.67 -1.80", "O -1.13 2.55 -2.21", "O 2.58 2.74 -1.66", "Si -0.47 -1.16 -4.05", "O -0.38 0.39 -3.64", "Si 2.56 -1.46 -3.56", "Si -2.77 -2.99 -3.19", "O 0.99 -1.78 -3.75", "O -3.08 -3.69 -1.76", "H -1.14 4.77 -1.76", "Si -1.24 1.77 -3.62"]}, "run_times": ["the ground state of a slab in VASP, in PBEsol and then r²SCAN and then HSE06, with its answer to a field (131 atoms): 2,078 s on 16 vCPUs (AMD EPYC).", "a core hole of a slab in VASP, in PBEsol and then r²SCAN and then HSE06, 7 runs (131 atoms): 613 to 1,074 s each on 16 vCPUs (AMD EPYC)."]}